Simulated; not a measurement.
{"film": "silicon-rich hydrogenated amorphous silicon nitride (SiN:H) with 13% H", "gas": "O₂", "method": "Plane-wave PAW DFT in VASP 6.6.1, at Γ, in fixed periodic cells with one neutral molecule or atom of the gas. The learned potential PET-MAD-S 1.6, with D3, proposed the sites and paths, and chose the optimiser's steps. It knows no spin, so it was shown N₂ in place of O₂. The search can therefore miss places where O₂ takes an electron from the film or reacts with it. Any structure here was then relaxed on r²SCAN+rVV10's own forces, with a cutoff of 400 eV and VASP's standard PAW datasets for most non-metals. Those settings also gave the vibrations, and leave multiple bonds such as N₂'s about 1% too long. Energies are single points at those structures, with more accurate datasets and a cutoff of 600 eV, in r²SCAN+rVV10, rev-vdW-DF2, PBE0-D3(BJ) and r²SCAN. The last lacks long-range dispersion, and any of them may prefer another site or path than the first's. O₂ is held in its triplet. Energies have no zero-point or thermal term, unless they say so.", "cells": "The film is modelled by 5 periodic cells, with no surface, which were chosen from 12 for a low energy and a wide gap. Each was built from chosen groups, with no dangling bond, by Wooten, Winer and Weaire's bond switching on our own rough springs, at a chosen 2.6 g/cm³, so its chemistry is assumed, and a deposited film has more defects. The learned potential PET-MAD-S 1.6 then relaxed each, with or without a brief anneal, and kept whichever of 50 or more local disturbances lowered it, and r²SCAN+rVV10 relaxed it to zero stress. This case tried 5 of them, with their atoms relaxed again in VASP.", "check_against_measurements": "This case has no verdict of its own. r²SCAN+rVV10's medians, with zero-point energy, were compared with measurements by marks that were set beforehand. Plain, melt-quenched amorphous SiO₂ passes, against silica glass. For He, Ne, H₂, O₂, Ar and N₂ the barriers to diffusion are off by 0.11 eV (14%) on average, and the permeabilities, at 200 to 1,000 °C, by a factor of 5. With Kr too, the permeabilities' activation energies are off by 0.16 eV (19%). Ar's barriers are too high, and O₂'s and N₂'s too low. SiO₂ of ordinary density that was built by bond switching is too open: its permeabilities are about 30 times too high, and their activation energies just miss their mark of 25%. A looser set of four barriers to diffusion, whose real films may differ from these cells, is off by 44%, and misses its mark of 35%. He's in amorphous ZrSiO₄ is within 1%, and water's is too low by under 10% in SiO₂ and by about a quarter in porous SiCOH, but H₂'s in hydrogenated carbon is six times too high. Against membranes that probably have pores or defects, with no mark, the activation energies of He and H₂ in SiC:H are six to eight times too high, and in the most methylated SiCOH, He's is about 20% too high and CO₂'s a third of the measured one. So a deposited film may pass a gas far more easily than these cells do.", "known_errors": "These are of the barrier to permeation in r²SCAN+rVV10, with percentages of the values' mean size. A case's cells scatter by 0.42 eV (37%) on average, as a standard deviation, so a median of five is itself rough. In cells of 22 films, nearly all of light elements, eight k-points or single points in a second code (our DFT code) each moved it by under 0.01 eV (under 1%) on average. Relaxing at the final settings moved it by 0.02 eV (1%), mostly through one cell that fell by a fifth. In the learned potential, eight copies of the cell with one molecule lowered it by 0.04 eV (3%) on average, and by up to 0.12 eV, in the 20 that converged. A harder search from another seed gave the same value, to 0.03 eV, in 24 of 28 cells, a lower one in two, a higher one in one, and no path in one. ", "film_alone": {"atoms_in_a_cell": {"Si": 52, "N": 56, "H": 16}, "density_g_per_cm3": 2.62, "median_gap_at_Γ_eV": {"r²SCAN+rVV10": 2.65, "rev-vdW-DF2": 2.35, "PBE0-D3(BJ)": 4.08, "r²SCAN": 2.67}}, "definitions": "A cell's path is the lowest that was found on which the gas can go on without end, in any one direction, through the periodic film. A window is a narrow place between two voids, and a top is a maximum of the energy along a path. The barrier to permeation is the highest top's energy minus the free gas's, and is negative where the whole path lies below that. The barrier to diffusion is that top's energy minus the cell's lowest site's, for a gas that has come to equilibrium among the sites. The gas has to stay whole, with no new covalent bond, though it may bind to a metal's ion, and H₂O, NH₃, HF and H₂ to any cation. Nothing here includes pinholes, cracks, grain boundaries, pores wider than a cell or transport after a reaction, any of which can carry far more in a real film.", "cells_with_a_value": 0, "doubts": ["Some of these results are doubtful; see the notes after them."], "notes_on_the_results": {"doubts": ["The gas broke up or bonded to the film in r²SCAN+rVV10's runs at 2 of 16 sites and tops. Those runs are left out. Many starts force it into tight places, so that share isn't a likelihood. Such a reaction could hold it more tightly, or carry it through in another form. A path also has to go round any hop in which it reacts, which can make the barrier far higher.", "There is no value in cells 1, 2 and 4. The learned potential found no endless path on which the gas that it was shown stays whole, so DFT had none to try.", "There is no value in cells 3 and 5. r²SCAN+rVV10 was run at 2 of the proposed tops, which left no path whose highest top it had converged. The gas reacted at 1."]}, "run_times": ["r²SCAN+rVV10 relaxation and vibrations of the free gas, in VASP (2 atoms): 442 s on 16 vCPUs (AMD EPYC).", "single points in r²SCAN+rVV10, then rev-vdW-DF2, then r²SCAN, then PBE0-D3(BJ), in VASP, 11 runs (2 to 126 atoms): 340 to 4,693 s each on 16 vCPUs (AMD EPYC, Intel Xeon).", "r²SCAN+rVV10 relaxation of the film alone, in VASP, 5 runs (124 atoms): 188 to 286 s each on 16 vCPUs (AMD EPYC, Intel Xeon).", "the search for sites and paths with the learned potential PET-MAD-S 1.6, 5 runs (126 atoms): 1,623 to 3,030 s each on 16 vCPUs (AMD EPYC).", "r²SCAN+rVV10 relaxation of the gas at a site, in VASP, 12 runs (126 atoms): 381 to 1,512 s each on 16 vCPUs (AMD EPYC, Intel Xeon).", "single points in r²SCAN+rVV10, in VASP, 5 runs (124 atoms): 179 to 296 s each on 16 vCPUs (AMD EPYC, Intel Xeon).", "r²SCAN+rVV10 vibrations of the gas in the held film, in VASP, 5 runs (126 atoms): 1,206 to 2,054 s each on 16 vCPUs (AMD EPYC, Intel Xeon).", "r²SCAN+rVV10 search for the saddle at a top, in VASP, 4 runs (126 atoms): 741 to 3,640 s each on 16 vCPUs (AMD EPYC, Intel Xeon)."]}